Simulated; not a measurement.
{"formula": "PtC10N2H8Cl4", "space_group": "P-1", "property": "electric field gradients and quadrupole couplings", "method": {"name": "r²SCAN+rVV10", "program": "dft", "known_error": "In our tests on 74 crystals, 83 quadrupole couplings of various elements lay typically 10% from the measured ones, and within 25% four times in five, though small ones can be far off."}, "notes": ["The gradients are for atoms at rest. Vzz is the tensor's principal value of largest size. A coupling is the size of eQVzz/h, for the isotope's tabulated quadrupole moment Q (Stone, IAEA, INDC(NDS)-0833, 2021). A site's number counts its element's sites in the structure's order.", "Spin–orbit coupling is left out, which can move the gradients at and beside Pt. In our tests it moved some heavy elements' by next to nothing, and Bi's in Bi₂Se₃ by over half.", "Our tests had no ²H, and no ¹⁴N in a molecule. Where water or a CH₃, NH₃ or NH₄ group turns, a measured coupling is an average, and can be far smaller.", "The remaining notes are on the crystal's structure and ground state.", "In a crystal of molecules, the gap in r²SCAN+rVV10 was typically 35 to 45% narrower than by G₀W₀ in our tests.", "With spin–orbit coupling a gap in r²SCAN+rVV10 is usually too narrow, so it needn't be nearer the real one than the gap without."], "caution": "Some of these results are doubtful; see the notes after them.", "values": {"sites": {"N": {"Vzz_1e21_V_per_m2": -3.36, "asymmetry": 0.21, "isotope": "14N", "quadrupole_coupling_size_MHz": 1.66, "highest_NQR_line_MHz": 1.33}, "H1": {"Vzz_1e21_V_per_m2": 2.77, "asymmetry": 0.07, "isotope": "2H", "quadrupole_coupling_size_MHz": 0.192, "highest_NQR_line_MHz": 0.147}, "H2": {"Vzz_1e21_V_per_m2": 2.84, "asymmetry": 0.06, "isotope": "2H", "quadrupole_coupling_size_MHz": 0.196, "highest_NQR_line_MHz": 0.15}, "H3": {"Vzz_1e21_V_per_m2": 2.86, "asymmetry": 0.06, "isotope": "2H", "quadrupole_coupling_size_MHz": 0.198, "highest_NQR_line_MHz": 0.151}, "H4": {"Vzz_1e21_V_per_m2": 2.8, "asymmetry": 0.07, "isotope": "2H", "quadrupole_coupling_size_MHz": 0.193, "highest_NQR_line_MHz": 0.148}, "Pt": {"Vzz_1e21_V_per_m2": null}, "C1": {"Vzz_1e21_V_per_m2": -3.07, "asymmetry": 0.89}, "C2": {"Vzz_1e21_V_per_m2": 2.55, "asymmetry": 0.24}, "C3": {"Vzz_1e21_V_per_m2": -3.8, "asymmetry": 0.18}, "C4": {"Vzz_1e21_V_per_m2": 2.62, "asymmetry": 0.26}, "C5": {"Vzz_1e21_V_per_m2": -2.98, "asymmetry": 0.96}, "Cl1": {"Vzz_1e21_V_per_m2": 20.7, "asymmetry": 0.12, "Vzz_axis": "towards a neighbouring Pt", "isotope": "35Cl", "quadrupole_coupling_size_MHz": 41.0, "highest_NQR_line_MHz": 20.5}, "Cl2": {"Vzz_1e21_V_per_m2": 35.3, "asymmetry": 0.14, "Vzz_axis": "towards a neighbouring C", "isotope": "35Cl", "quadrupole_coupling_size_MHz": 69.7, "highest_NQR_line_MHz": 35.0}}}, "structure": {"cell": {"a": 5.307, "b": 6.919, "c": 9.324, "alpha": 74.9, "beta": 85.07, "gamma": 83.18}, "sites": [["N", "2i", 0.2635, 0.9063, 0.8579], ["H", "2i", 0.0804, 0.6552, 0.865], ["H", "2i", 0.204, 0.9533, 0.3433], ["H", "2i", 0.3783, 0.5402, 0.6784], ["H", "2i", 0.4752, 0.1454, 0.8396], ["Pt", "1a", 0, 0, 0], ["C", "2i", 0.2391, 0.7386, 0.8147], ["C", "2i", 0.3601, 0.0436, 0.301], ["C", "2i", 0.3912, 0.2129, 0.3483], ["C", "2i", 0.407, 0.6745, 0.7111], ["C", "2i", 0.4619, 0.012, 0.802], ["Cl", "2i", 0.0611, 0.6908, 0.168], ["Cl", "2i", 0.1828, 0.2821, 0.4823]], "relaxed_in": "r²SCAN+rVV10", "starting_structure": "a measured one from the Crystallography Open Database"}, "ground_state": {"method": "r²SCAN+rVV10", "program": "dft", "energy_above_hull_meV_per_atom": 276, "magnetic_order": "none"}, "notes_on_the_results": {"notes": ["In 10²¹ V/m², Vzz comes out as −10.2 (asymmetry 0.25) at Pt. That isn't given as a value, since it's what is left of large parts that cancel, on which our codes have disagreed.", "By Löwdin's projections, Cl1's p orbital along the axis of Vzz holds 1.61 electrons, and the two across it 1.96 each on average; Cl2's p orbital along the axis of Vzz holds 1.26 electrons, and the two across it 1.92 each on average. These counts move charge from anions to cations, so they compare only between sites with like neighbours, and to about 0.03 electron. In our tests such counts followed large changes of a gradient, but not always those of about 10%.", "Where the asymmetry is near 1, Vzz's sign and axis say little."]}, "run_times": {"this_property": ["r²SCAN+rVV10 single point with electric field gradients (25 atoms, 140 k-points): 9 s on 16 vCPUs (AMD EPYC).", "r²SCAN+rVV10 single point (25 atoms, 140 k-points): 20 s on 16 vCPUs (Intel Xeon).", "Together these used 7.7 vCPU-minutes."]}}